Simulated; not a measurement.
{"material": "amorphous Si₆₈H₂₀N₁₂ at 2.412 g/cm³", "nominal_atomic_percent": {"H": 20.0, "N": 12.0, "Si": 68.0}, "how_its_cells_were_made": "Learned potentials (NEPs) cooled 6 melts of about 116 atoms (starting temperature 2500 to 3000 K) at 5.4 to 26 K/ps, at the stated density. Of several coolings of each, the amorphous one of lowest energy was annealed by the learned potential PET-MAD. The amorphous ones were 6 from NEP89. VASP, in r²SCAN+rVV10 without spin, then relaxed each glass's atoms at 0 K. Springs hindered gas molecules from forming while it was hot. The density is an input. So fast a quench leaves far more dangling bonds than a real film has, and the composition may really crystallise or unmix.", "cell": "Number 2 of 6. One cell's values scatter about the glass's.", "atoms_in_the_cell": {"H": 22, "N": 14, "Si": 77}, "structure": {"method": "A learned potential's quench, last relaxed in r²SCAN+rVV10 by our DFT code.", "cubic_cell_side_angstrom": 11.791, "positions_angstrom": {"H": [[5.79, 11.59, 2.46], [4.79, 6.7, 3.16], [3.68, 3.39, 0.22], [4.65, 4.74, 6.28], [1.99, 9.55, 3.13], [9.22, 0.24, 3.47], [7.88, 9.04, 1.32], [7.12, 9.57, 10.7], [7.51, 10.52, 2.95], [6.77, 8.55, 3.59], [8.85, 8.52, 4.95], [5.51, 0.71, 0.29], [7.28, 4.8, 4.67], [0.45, 0.29, 10.52], [10.25, 4.55, 1.54], [6.23, 7.96, 1.17], [8.1, 6.84, 1.62], [2.0, 8.28, 1.6], [5.45, 6.29, 5.31], [7.61, 6.7, 5.51], [6.45, 1.64, 7.86], [5.34, 10.02, 0.12]], "N": [[4.06, 7.82, 11.56], [3.78, 5.11, 10.24], [3.23, 1.65, 4.73], [3.66, 5.54, 1.2], [5.96, 2.56, 4.33], [3.77, 4.27, 3.75], [6.1, 4.68, 2.34], [7.38, 3.37, 0.29], [4.29, 1.92, 2.25], [1.32, 5.88, 9.19], [8.31, 3.16, 2.88], [6.07, 5.82, 11.48], [8.37, 5.97, 1.17], [4.53, 9.33, 2.49]], "Si": [[1.62, 10.83, 8.08], [9.01, 10.01, 1.27], [11.27, 2.13, 2.93], [9.89, 3.94, 2.84], [4.55, 3.85, 9.27], [0.9, 7.51, 9.69], [2.06, 4.82, 10.36], [1.46, 2.53, 9.94], [8.31, 0.66, 10.01], [11.77, 2.84, 11.74], [8.02, 11.35, 4.08], [4.38, 1.55, 9.79], [5.28, 11.08, 5.41], [0.56, 4.93, 5.77], [6.84, 4.05, 8.9], [2.87, 8.74, 10.66], [3.1, 10.36, 2.54], [2.65, 2.23, 6.27], [8.75, 0.4, 0.51], [10.65, 1.48, 5.03], [2.73, 0.89, 11.24], [6.92, 3.84, 3.63], [11.36, 7.71, 3.59], [9.93, 0.52, 8.3], [0.42, 2.66, 6.22], [9.97, 6.64, 7.87], [3.07, 2.39, 1.13], [10.45, 5.65, 4.44], [3.23, 11.7, 4.52], [10.37, 9.67, 11.1], [5.45, 9.13, 3.98], [8.1, 3.02, 10.53], [0.91, 8.32, 5.48], [5.35, 10.61, 7.7], [8.76, 5.92, 6.03], [11.31, 7.6, 11.59], [2.08, 4.77, 3.94], [7.04, 9.03, 7.68], [2.32, 10.57, 0.31], [6.72, 6.11, 9.86], [5.69, 1.07, 1.73], [11.6, 11.1, 9.59], [7.67, 2.2, 1.54], [11.57, 8.3, 7.63], [9.54, 6.13, 11.66], [8.66, 1.72, 6.36], [0.1, 10.64, 0.95], [3.49, 9.52, 8.57], [3.5, 7.53, 7.36], [5.04, 8.78, 0.89], [10.94, 0.96, 0.96], [10.75, 9.86, 2.9], [8.72, 7.17, 9.76], [1.94, 5.76, 7.53], [10.11, 4.12, 10.75], [4.52, 7.45, 5.3], [3.61, 4.15, 7.16], [2.75, 1.03, 8.23], [1.2, 3.43, 2.0], [6.71, 1.16, 5.1], [6.98, 4.96, 0.86], [10.32, 4.4, 8.49], [8.24, 9.44, 9.72], [1.92, 5.38, 0.95], [11.49, 2.38, 8.37], [11.21, 11.04, 4.99], [6.24, 0.59, 8.92], [8.39, 3.91, 7.18], [8.38, 9.65, 5.82], [4.39, 6.09, 11.53], [2.44, 6.96, 4.5], [10.27, 10.24, 7.01], [0.87, 7.32, 1.67], [4.55, 5.35, 2.63], [5.6, 7.32, 8.3], [1.55, 10.6, 5.72], [4.3, 2.62, 3.81]]}}, "density": {"method": "It's an input.", "g_per_cm3": 2.41}, "pressure": {"method": "The static pressure at that density, in r²SCAN+rVV10 by our DFT code.", "known_error": "It was within 1.5 GPa of VASP's in 19 films. It depends on the quench, and isn't a prediction of a deposited film's stress.", "gpa": 3.6}, "thermal_conductivity": {"method": "Calculated by the harmonic theory of Allen and Feldman, in r²SCAN+rVV10 without spin, by our plane-wave PAW DFT code. That relaxed the cell's atoms again at its volume, to 0.003 eV/Å, and found its force constants by perturbation theory, at 500 eV and the k-point (¼, ¼, ¼). They were interpolated to 4×4×4 wavevectors. The long-ranged forces of the Born charges are left out in this cell, where the filled and empty levels at that k-point, which may be a defect's, lie within 0.5 eV, and the levels there are smeared by 0.05 eV. A mode's diffusivity sums its couplings to the others by the heat flux, and we gave that sum's delta function a Gaussian's standard deviation of 1.2 meV, which is four spacings of the lower half of the modes. The modes have Bose–Einstein statistics, and the structure is frozen at every temperature. Anharmonicity, the long free paths of sound waves, any electrons' heat and a film's interfaces are left out.", "known_error": "It failed its check, and can read far too low. For 17 films of silicon nitride, silicon and carbon at room temperature, it gave a median 0.7 of the measured value, and 0.4 to 1.0 for eight in ten. It told them apart no better than one constant does. Hydrogenated silicon came out at a third of the measured value, and a bulk diamond-like carbon at under a tenth. Three carbon films read 0.8 to 1.5 at room temperature, and 0.4 to 0.9 at 100 K.", "cautions": ["Some of these results are doubtful; see the notes after them."], "at_300_k_w_per_m_k": 0.664, "along_x_y_and_z_at_300_k_w_per_m_k": [0.627, 0.643, 0.721], "by_temperature_w_per_m_k": {"100 K": 0.38, "150 K": 0.507, "200 K": 0.585, "250 K": 0.633, "300 K": 0.664, "400 K": 0.699, "500 K": 0.718, "600 K": 0.729}, "notes_on_the_results": {"cautions": ["In this cell, halving or doubling the Gaussian changes the value at 100 K by 11%."]}}, "run_times": ["r²SCAN+rVV10 relaxation, perturbation theory and Allen–Feldman sums in our DFT code (113 atoms): 645 s on 16 vCPUs (AMD EPYC)."]}